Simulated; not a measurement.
{"series": "Ions by the loss of Br from CH₄₋ₙBrₙ, in the gas", "what_changes": "the number of H ligands that Br replaces, n", "about": "These values are gathered from the members' own records, and the series may have further members that aren't given here. A pair of members is compared in the methods that have both. The methods disagree on it if two put it in opposite orders, each by more than any stated margin, and it's otherwise too close to tell if one is within that margin. Signs are counted likewise. A percentage is null where the mean size is within the margin. Agreement between methods doesn't show that they're right.", "quantities": [{"quantity": "the threshold at 0 K of dissociative attachment, with the electron on what is lost, in eV", "methods_and_checks": ["A threshold is the least energy that an electron has to bring for the parts at rest, with no barrier or resonance calculated, and a negative one means that the step gives out energy. Single points in PySCF, in a triple-zeta basis with diffuse functions (quadruple zeta for CCSD(T)), on ωB97X-D3(BJ) structures, with a shared spin–orbit shift and, unless the value is vertical, zero-point energy. A member may never have been made. Each ion has the lowest form that any start reached. Other isomers weren't searched for, and may lie lower. Thresholds of attachment aren't checked against measurements."], "members": [{"member": "e⁻ + CH3Br → CH3 + Br⁻", "ωB97M-V": -0.33, "PBE0-D3(BJ)": -0.32, "r²SCAN-D4": -0.51, "B2GP-PLYP-D3(BJ)": -0.39, "CCSD(T)": -0.36}, {"member": "e⁻ + CH2Br2 → CH2Br + Br⁻", "ωB97M-V": -0.54, "PBE0-D3(BJ)": -0.55, "r²SCAN-D4": -0.71, "B2GP-PLYP-D3(BJ)": -0.55, "CCSD(T)": -0.55}, {"member": "e⁻ + CHBr3 → CHBr2 + Br⁻", "ωB97M-V": -0.74, "PBE0-D3(BJ)": -0.78, "r²SCAN-D4": -0.92, "B2GP-PLYP-D3(BJ)": -0.73, "CCSD(T)": -0.74}], "agreement": {"margin": 0.05, "all methods": {"on_each_member's_sign": {"agree": 3, "disagree": 0}, "on_each_pair's_order": {"agree": 3, "disagree": 0}}, "PBE0-D3(BJ) against ωB97M-V": {"on_each_member's_sign": {"agree": 3, "disagree": 0}, "on_each_pair's_order": {"agree": 3, "disagree": 0}, "mean_difference": -0.0133, "mean_absolute_difference_as_percent_of_the_mean_size": 3.7, "mean_absolute_difference_in_changes_between_members_as_percent_of_their_mean_size": 12.2}, "r²SCAN-D4 against ωB97M-V": {"on_each_member's_sign": {"agree": 3, "disagree": 0}, "on_each_pair's_order": {"agree": 3, "disagree": 0}, "mean_difference": -0.177, "mean_absolute_difference_as_percent_of_the_mean_size": 32.9, "mean_absolute_difference_in_changes_between_members_as_percent_of_their_mean_size": 2.4}, "B2GP-PLYP-D3(BJ) against ωB97M-V": {"on_each_member's_sign": {"agree": 3, "disagree": 0}, "on_each_pair's_order": {"agree": 3, "disagree": 0}, "mean_difference": -0.02, "mean_absolute_difference_as_percent_of_the_mean_size": 5.0, "mean_absolute_difference_in_changes_between_members_as_percent_of_their_mean_size": 17.1}, "CCSD(T) against ωB97M-V": {"on_each_member's_sign": {"agree": 3, "disagree": 0}, "on_each_pair's_order": {"agree": 3, "disagree": 0}, "mean_difference": -0.0133, "mean_absolute_difference_as_percent_of_the_mean_size": 2.5, "mean_absolute_difference_in_changes_between_members_as_percent_of_their_mean_size": 7.3}}}, {"quantity": "the threshold at 0 K of dissociative ionisation, in eV", "methods_and_checks": ["A threshold is the least energy that an electron has to bring for the parts at rest, with no barrier or resonance calculated, and a negative one means that the step gives out energy. Single points in PySCF, in a triple-zeta basis with diffuse functions (quadruple zeta for CCSD(T)), on ωB97X-D3(BJ) structures, with a shared spin–orbit shift and, unless the value is vertical, zero-point energy. A member may never have been made. Each ion has the lowest form that any start reached. Other isomers weren't searched for, and may lie lower. The check that follows covers only the members that are marked as within it. On 16 measured thresholds of dissociative ionisation (of halomethanes, three hydrides and three carbonyls), ωB97M-V is off by a mean of 0.25 eV (2.1%), which passes the limit of 3% that was set beforehand, as do its trends."], "members": [{"member": "e⁻ + CH3Br → CH3⁺ + Br + 2 e⁻", "note": "It's within the check.", "ωB97M-V": 12.64, "PBE0-D3(BJ)": 12.93, "r²SCAN-D4": 12.97, "B2GP-PLYP-D3(BJ)": 12.62, "CCSD(T)": 12.71}, {"member": "e⁻ + CH2Br2 → CH2Br⁺ + Br + 2 e⁻", "note": "It's within the check.", "ωB97M-V": 11.25, "PBE0-D3(BJ)": 11.43, "r²SCAN-D4": 11.41, "B2GP-PLYP-D3(BJ)": 11.25, "CCSD(T)": 11.27}, {"member": "e⁻ + CHBr3 → CHBr2⁺ + Br + 2 e⁻", "note": "It's within the check.", "ωB97M-V": 10.54, "PBE0-D3(BJ)": 10.6, "r²SCAN-D4": 10.52, "B2GP-PLYP-D3(BJ)": 10.53, "CCSD(T)": 10.6}], "agreement": {"margin": 0.05, "all methods": {"on_each_member's_sign": {"agree": 3, "disagree": 0}, "on_each_pair's_order": {"agree": 3, "disagree": 0}}, "PBE0-D3(BJ) against ωB97M-V": {"on_each_member's_sign": {"agree": 3, "disagree": 0}, "on_each_pair's_order": {"agree": 3, "disagree": 0}, "mean_difference": 0.177, "mean_absolute_difference_as_percent_of_the_mean_size": 1.5, "mean_absolute_difference_in_changes_between_members_as_percent_of_their_mean_size": 11.0}, "r²SCAN-D4 against ωB97M-V": {"on_each_member's_sign": {"agree": 3, "disagree": 0}, "on_each_pair's_order": {"agree": 3, "disagree": 0}, "mean_difference": 0.157, "mean_absolute_difference_as_percent_of_the_mean_size": 1.5, "mean_absolute_difference_in_changes_between_members_as_percent_of_their_mean_size": 16.7}, "B2GP-PLYP-D3(BJ) against ωB97M-V": {"on_each_member's_sign": {"agree": 3, "disagree": 0}, "on_each_pair's_order": {"agree": 3, "disagree": 0}, "mean_difference": -0.01, "mean_absolute_difference_as_percent_of_the_mean_size": 0.1, "mean_absolute_difference_in_changes_between_members_as_percent_of_their_mean_size": 1.0}, "CCSD(T) against ωB97M-V": {"on_each_member's_sign": {"agree": 3, "disagree": 0}, "on_each_pair's_order": {"agree": 3, "disagree": 0}, "mean_difference": 0.05, "mean_absolute_difference_as_percent_of_the_mean_size": 0.4, "mean_absolute_difference_in_changes_between_members_as_percent_of_their_mean_size": 2.4}}}, {"quantity": "the threshold at 0 K of dissociative attachment, with the electron on what remains, in eV", "methods_and_checks": ["A threshold is the least energy that an electron has to bring for the parts at rest, with no barrier or resonance calculated, and a negative one means that the step gives out energy. Single points in PySCF, in a triple-zeta basis with diffuse functions (quadruple zeta for CCSD(T)), on ωB97X-D3(BJ) structures, with a shared spin–orbit shift and, unless the value is vertical, zero-point energy. A member may never have been made. Each ion has the lowest form that any start reached. Other isomers weren't searched for, and may lie lower. Thresholds of attachment aren't checked against measurements."], "members": [{"member": "e⁻ + CH3Br → CH3⁻ + Br", "ωB97M-V": 2.85, "PBE0-D3(BJ)": 3.02, "r²SCAN-D4": 2.95, "B2GP-PLYP-D3(BJ)": 2.89, "CCSD(T)": 2.85}, {"member": "e⁻ + CH2Br2 → CH2Br⁻ + Br", "ωB97M-V": 1.8, "PBE0-D3(BJ)": 1.99, "r²SCAN-D4": 1.92, "B2GP-PLYP-D3(BJ)": 1.88, "CCSD(T)": 1.81}, {"member": "e⁻ + CHBr3 → CHBr2⁻ + Br", "ωB97M-V": 0.8, "PBE0-D3(BJ)": 0.95, "r²SCAN-D4": 0.85, "B2GP-PLYP-D3(BJ)": 0.89, "CCSD(T)": 0.79}], "agreement": {"margin": 0.05, "all methods": {"on_each_member's_sign": {"agree": 3, "disagree": 0}, "on_each_pair's_order": {"agree": 3, "disagree": 0}}, "PBE0-D3(BJ) against ωB97M-V": {"on_each_member's_sign": {"agree": 3, "disagree": 0}, "on_each_pair's_order": {"agree": 3, "disagree": 0}, "mean_difference": 0.17, "mean_absolute_difference_as_percent_of_the_mean_size": 9.4, "mean_absolute_difference_in_changes_between_members_as_percent_of_their_mean_size": 2.0}, "r²SCAN-D4 against ωB97M-V": {"on_each_member's_sign": {"agree": 3, "disagree": 0}, "on_each_pair's_order": {"agree": 3, "disagree": 0}, "mean_difference": 0.09, "mean_absolute_difference_as_percent_of_the_mean_size": 5.0, "mean_absolute_difference_in_changes_between_members_as_percent_of_their_mean_size": 3.4}, "B2GP-PLYP-D3(BJ) against ωB97M-V": {"on_each_member's_sign": {"agree": 3, "disagree": 0}, "on_each_pair's_order": {"agree": 3, "disagree": 0}, "mean_difference": 0.07, "mean_absolute_difference_as_percent_of_the_mean_size": 3.9, "mean_absolute_difference_in_changes_between_members_as_percent_of_their_mean_size": 2.4}, "CCSD(T) against ωB97M-V": {"on_each_member's_sign": {"agree": 3, "disagree": 0}, "on_each_pair's_order": {"agree": 3, "disagree": 0}, "mean_difference": 0.0, "mean_absolute_difference_as_percent_of_the_mean_size": 0.4, "mean_absolute_difference_in_changes_between_members_as_percent_of_their_mean_size": 1.0}}}]}